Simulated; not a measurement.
{"formula": "ScMoN2", "space_group": "R-3m", "property": "optical response and colour of a metal", "method": {"name": "r²SCAN", "program": "dft", "known_error": "In our tests on 21 metals, its reflectance near 633 nm missed the measured one by 4 percentage points in the median, but by 19 to 28 in copper, TiN and AuAl₂, and in an earlier test by 38 in VN."}, "notes": ["The spectrum is that of independent particles, without local fields or spin–orbit coupling. The free electrons' damping isn't calculated, but taken as 0.1 eV. The transitions between bands are smeared by 0.1 eV, and their lifetimes, which would smooth peaks and dips, are left out.", "These are the figures of the magnetic order that is given, and can change much with that order. The plasma energy and colour can be far off if the moments are false.", "The lowest plasmon is taken as the first energy at which ε₁ rises through zero with an ε₂ under 2, or under 5 if that zero is sharp. The strongest peak of energy loss can lie far higher. Over 8 eV ε₁ often grazes zero, so the plasmon can be many eV wide, and another zero could have counted. Its energy hasn't been tested against measurement."], "caution": "The crystal's structure or ground state is in some doubt; see the notes after the results.", "values": {"unscreened_plasma_energy_of_free_electrons_eV": 3.44, "polarisation_of_plasmon_and_onset": "across c", "lowest_plasmon_eV": 12.92, "interband_onset_eV": null, "reflectance_percent": {"450 nm": 46, "550 nm": 46, "633 nm": 53, "650 nm": 54}, "permittivity_at_633_nm": {"ε1": 1.4, "ε2": 11}, "interband_ε2": {"0.5 eV": 11, "0.75 eV": 21, "1 eV": 39, "1.25 eV": 32, "1.5 eV": 20, "2 eV": 11, "3 eV": 12, "5 eV": 7.6}, "colour_CIELAB": {"L*": 74, "a*": 6, "b*": 2, "C*": 7}, "sunlight_absorbed_by_an_opaque_piece_percent": 47, "daylight_through_a_10_nm_film_percent": 35, "width_of_hyperbolic_range_eV": null, "absorption_of_a_small_sphere_in_water_um2_per_um3": {"400 to 700 nm": 19, "700 to 1350 nm": 4.2}, "mean_interband_ε2_from_800_to_2500_nm": 27}, "structure": {"cell": {"a": 3.079, "c": 15.408}, "sites": [["Sc", "3a", 0, 0, 0], ["Mo", "3b", 0, 0, 0.5], ["N", "6c", 0, 0, 0.2502]], "relaxed_in": "r²SCAN", "starting_structure": "a calculated one from the Alexandria database"}, "ground_state": {"method": "r²SCAN", "program": "dft", "energy_above_hull_meV_per_atom": 64, "magnetic_order": "antiferromagnetic"}, "notes_on_the_results": {"notes": ["A reflectance is a flat surface's at normal incidence, and the colour is that of its mirror reflection in daylight. They and ε are means over polarisations. The film is free-standing, and the sunlight is AM1.5G. The sphere is far smaller than the wavelength, and a value for a range is a mean over photon energy.", "The crystal is so anisotropic that the film is calculated from the whole tensor of ε, and not from its mean. The film's value is the daylight that passes through flat grains which are much wider than the wavelength, averaged over all their orientations, for unpolarised light that falls face on. A single crystal 10 nm thick would pass 30 to 42%, depending on its orientation. A film whose grains are far smaller than its thickness would pass 34%, by Bruggeman's effective medium. We haven't tested either model of the grains against a measured film, and grains of a size between them can give a value outside both.", "The free electrons' plasma energy is 3.44 eV (4.1 across c and 1.4 along c). The plasmon is given for light polarised across c, where the crystal conducts best. That polarisation's ε₁ first rises through zero at 0.58 eV, but with an ε₂ of 26 that is too damped to count as a plasmon. The lowest zero that is sharp, or has little loss, is the plasmon at 12.92 eV.", "Up to 8 eV, the mean ε₂ of the transitions between bands has local peaks of 40 at 1.1 eV, 16 at 2.7 eV and 10 at 6.4 eV. For light polarised across c, the ε₂ of the transitions between bands is already over 1 at 0.3 eV, the lowest energy that is looked at, so no onset is given. A clear window, in which it stays under 1 just above the plasmon, is looked for only where the plasmon lies under 5 eV.", "At 633 nm, by axis, ε is −6.9 + 13i across c and 18 + 8.1i along c. Depending on the polarisation, the reflectance runs from 41 to 63%, a contrast of 22 points.", "Between 0.5 and 5 eV, a small sphere of it in water absorbs with its most prominent peak at 3.16 eV, where its cross-section for each volume is 33 μm² per μm³ and ε is −0.67 + 6.0i for the polarisation that absorbs most. The sphere's plasmon needs ε₁ near −3.5 and a small ε₂.", "From 0.3 eV, the lowest energy that is looked at, to 0.69 eV the crystal is hyperbolic: ε₁ is negative for one polarisation and positive for another, and in both larger in size than ε₂. The loss matters least at 0.39 eV, where ε is −58 + 35i across c and 17 + 5.5i along c. Its upper end is set by the negative ε₁, and just beyond it ε is −26 + 26i across c.", "The order of its spins splits polarisations that the structure makes alike, so its contrast between polarisations and any hyperbolic range may owe something to that order, and aren't given as values.", "The remaining notes are on the crystal's structure and ground state.", "Only some starts reach its moments, and DFT often gives such a metal moments that the real one lacks, so this one's may not be real."]}, "run_times": {"this_property": ["r²SCAN single point with independent-particle optics (8 atoms, 1,024 k-points, 49 empty bands, spin-polarised): 11 min on 16 vCPUs (AMD EPYC)."]}}